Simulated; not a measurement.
{"fragment": "Al(CH3CH(CH2)CH3)Cp", "formula": "AlC9H14", "abbreviations": {"CH3CH(CH2)CH3": "isobutyl, C4H9", "Cp": "cyclopentadienyl, C5H5"}, "face": "RuAl(110)", "about": "Part of a network of reactions for the thermal atomic layer deposition of RuAl on itself. The slab was cut from the crystal at rev-vdW-DF2's lattice (a = 2.993 Å), and is 6.3 Å thick, with its lowest 50% of atoms held and Al and Ru outermost. In rev-vdW-DF2 its surface energy is 42% above that of the lowest face that was tried, (100), at chemical potentials midway between those of the film's equilibria with its two neighbouring solids. In rev-vdW-DF2's tests of this slab with Cl, CO and an adatom, a finer k-mesh than the energies' moved an energy of adsorption by up to 0.007 eV (0.4%), a wider cell (where the site was the same) by 0.01 eV (0.6%), and more held layers by 0.05 eV (2.7%), where the percentages are of those energies' mean size. The clean slab has no moment in rev-vdW-DF2, but r²SCAN+rVV10 has a magnetic state that is 1 meV an atom lower, which isn't used.", "method": "Plane-wave PAW DFT. rev-vdW-DF2 made the structures and vibrations, from starts that learned potentials proposed, and r²SCAN+rVV10, optB88-vdW and RPBE are single points on those structures. optB88-vdW is close kin to rev-vdW-DF2, so their agreement shows little, and RPBE has no dispersion, so it binds large fragments too weakly. A star marks what is adsorbed. Each fragment is alone in its cell on a clean face, where a film that grows is crowded and rough. Energies are electronic, with no zero-point energy unless they say so. The slab is Al56Ru56, with its lowest 56 atoms held, in a cell of 1.77 nm² by 25 Å, with a dipole correction. Its k-mesh is 2×2 shifted for structures and 3×3 shifted for energies, which are extrapolated from a Gaussian smearing of 0.2 eV. Each energy had a search for lower electronic states. rev-vdW-DF2's also tested for a magnet, and the other methods have spin only where it found one. Free molecules and solids were relaxed in rev-vdW-DF2 too, in cells and meshes of their own, and each method has one cutoff for them and the slab. Atoms count as bonded within 1.22 times the sum of their covalent radii plus 0.1 Å, and hollows of different stacking aren't told apart. Wavenumbers are with the slab held still, so by the reduced mass the stretch of a bond to one of its atoms is too low, by up to about half where that atom is much the lighter.", "search": "The learned potential PET-MAD relaxed 112 starts, which were made by docking it at random sites. It then tried 96 changes to the lowest. Another learned potential relaxed 144 more starts. DFT relaxed 4 of the proposed structures.", "known_errors": ["Against 9 binding energies of H, O and small molecules on Ru, Rh and Ir, derived from measurements, the mean absolute error was 0.33 eV (29% of the mean size) in rev-vdW-DF2, 0.49 (43%) in r²SCAN+rVV10, 0.33 (29%) in optB88-vdW and 0.29 (25%) in RPBE. In rev-vdW-DF2, all of them were too strong. RPBE's error is mostly that of NH₃ and two alkanes, which it binds too weakly or not at all. In rev-vdW-DF2, 7 differences between them of over 0.2 eV (0.61 on average) were 25% off, and 100% had the right sign. So rev-vdW-DF2 missed our pass mark (0.2 eV and 25%, with differences under 50% off and 85% right in sign). Trends between faces are barely tested. No measured case had a halogen, a precursor or a large ligand, or was on Mo or a compound.", "In all 26 whole reactions that were checked against tabulated enthalpies (of metal halides, carbonyls and RuO₄), all four methods put the way from the gaseous precursor to the film too far uphill, by a mean 1.6 to 1.9 eV a molecule (47% to 57% of the mean size). Their spread doesn't show this error, and how it's shared among the steps is unknown.", "A random 75 early fragments were searched again, about three times as hard and from another seed. In rev-vdW-DF2 that found a state over 0.1 eV lower (3% of a mean formation energy) in 6 of them, by at most 0.8 eV. The larger ones among them had had about 50 to 65 starts on PET-MAD, where later ones have 112."], "first_starts_that_became_something_else_on_PET-MAD": {"Al(CH3CH(CH2)CH3)* + (Cp)*": 6, "Al(Cp)* + CH3CH(CH2)CH3*": 2}, "formation_energy_eV": {"reaction": "Al(solid) + 9 CH4(g) → Al(CH3CH(CH2)CH3)(Cp)* + 11 H2(g)", "rev-vdW-DF2": 5.47, "r²SCAN+rVV10": 6.32, "optB88-vdW": 5.45, "RPBE": 8.51, "range": "3.06 eV, 48% of their mean size (0.87 eV without RPBE)", "signs": "agree"}, "in_rev-vdW-DF2": {"bonded": "Al to 2 Al and 2 Ru; C to 1 Al; C to 1 Ru (×4)", "bonds_to_the_slab_Å": {"Al1–Ru(s)": [2.52, 2.52], "Al1–Al(s)": [2.61, 3.0], "C15–Al(s)": [2.25], "C17–Ru(s)": [2.27], "C19–Ru(s)": [2.23], "C21–Ru(s)": [2.23], "C23–Ru(s)": [2.27]}, "own_bonds_Å": {"Al1–C2": 2.0, "C2–C5": 1.54, "C5–C7": 1.53, "C5–C11": 1.53, "Al1–C15": 2.23, "C15–C17": 1.52, "C17–C19": 1.43, "C19–C21": 1.49, "C15–C23": 1.52, "C21–C23": 1.43}, "bader_charge_e": 0.09, "bader_charges_e": {"Al1": 1.9, "C2": -0.65, "C5": 0.09, "C7": 0.02, "C11": 0.01, "C15": -0.7, "C17": -0.16, "C19": -0.14, "C21": -0.14, "C23": -0.16}, "work_function_eV": {"clean": 4.91, "with_it": 4.49}, "d_band_centre_of_the_bonded_atoms_when_clean_eV": -0.83, "largest_move_of_a_slab_atom_Å": 0.15, "wavenumbers_cm-1": "33 43 59 93 109 134 144 165 205 212 233 256 270 299 322 348 367 370 478 506 551 573 657 725 728 777 786 790 829 888 901 909 938 939 943 947 969 993 1003 1028 1035 1138 1143 1164 1176 1215 1281 1285 1307 1309 1344 1348 1361 1388 1424 1433 1445 1453 2863 2873 2891 2900 2909 2941 2966 2972 2992 2997 3063 3067 3075 3082", "poses_and_their_eV_above_it_on_the_structures_mesh": [["Al to 2 Al and 2 Ru; C to 1 Al; C to 1 Ru (×4)", 0.0], ["Al to 2 Al and 2 Ru; C to 1 Ru (×4); C to 1 Al", 0.0], ["Al to 2 Al and 2 Ru; C to 1 Ru (×3); C to 1 Al and 1 Ru (×2)", 0.17]], "structure_Å": "Al1 0.00 0.00 1.88; C2 -0.45 0.81 3.65; H3 -0.64 1.88 3.45; H4 0.49 0.78 4.24; C5 -1.61 0.23 4.47; H6 -1.63 0.75 5.45; C7 -1.43 -1.27 4.75; H8 -0.46 -1.48 5.23; H9 -2.22 -1.65 5.41; H10 -1.48 -1.84 3.81; C11 -2.96 0.47 3.79; H12 -3.80 0.13 4.43; H13 -3.11 1.53 3.55; H14 -3.01 -0.10 2.84; C15 1.27 -1.79 2.30; H16 1.02 -1.43 3.32; C17 2.78 -1.85 2.15; H18 3.38 -1.06 2.60; C19 3.20 -3.22 2.16; H20 4.13 -3.55 2.62; C21 1.99 -4.08 2.16; H22 2.00 -5.07 2.62; C23 0.83 -3.23 2.15; H24 -0.11 -3.54 2.61; Al(s) -1.35 1.90 -0.01; Al(s) 1.09 -1.53 0.07; Ru(s) 1.14 1.15 -0.06; Ru(s) -1.47 -0.70 -0.05; Ru(s) 3.56 -2.44 0.10; Ru(s) 1.12 -4.16 0.11"}, "doubts": ["Some of these results are doubtful; see the notes after them."], "notes_on_the_results": {"doubts": ["It has a ring that lies on the slab, and holds its Al by only one carbon, so it's well on the way to splitting.", "In DFT 1 of its 4 starts didn't stay whole, and the lowest of those became Al(CH3CH(CH2)CH3)* + (Cp)*, so this minimum may be a high and short-lived one, whose energy is no guide to how strongly the face binds it."]}, "run_times": ["a search for a fragment's poses with the learned potential PET-MAD (136 atoms): 1,370 s on 16 vCPUs (AMD EPYC).", "relaxations with a learned potential, and not DFT (136 atoms): 52 s on one shared H100.", "rev-vdW-DF2 relaxation of a slab, 5 runs (112 to 136 atoms): 59 to 809 s each on 16 vCPUs (AMD EPYC, Intel Xeon).", "rev-vdW-DF2 single point on a slab, with a search for lower electronic states, 3 runs (112 to 136 atoms): 43 to 1,091 s each on 16 vCPUs (AMD EPYC, Intel Xeon).", "r²SCAN+rVV10 single point on a slab, with a search for lower electronic states, 2 runs (112 to 136 atoms): 177 to 432 s each on 16 vCPUs (AMD EPYC).", "optB88-vdW single point on a slab, with a search for lower electronic states, 2 runs (112 to 136 atoms): 302 to 312 s each on 16 vCPUs (Intel Xeon).", "RPBE single point on a slab, with a search for lower electronic states, 2 runs (112 to 136 atoms): 69 to 106 s each on 16 vCPUs (AMD EPYC, Intel Xeon).", "rev-vdW-DF2 force constants of an adsorbate by finite differences in the DFT code, 4 runs (136 atoms): 797 to 3,037 s each on 16 vCPUs (AMD EPYC, Intel Xeon)."]}